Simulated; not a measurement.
{"formula": "Y3NiAlS7", "space_group": "P6_3", "property": "piezoelectric response", "method": {"name": "r²SCAN, from the Berry phases and stresses of strained cells, the Born charges and the vibrations at Γ, at 0 K, with those charges from Berry phases, and with the electronic permittivity in HSE06, in its magnetic order", "program": "dft", "known_error": "In our tests of r²SCAN on three crystals like wurtzite, d₃₃ was 2 to 20% from the measured one, and a soft crystal's coefficients, or those whose electrons' and atoms' parts largely cancel, can be much further off; none of those tests was on a magnet."}, "notes": ["The coefficients are the independent ones of one domain, in Voigt's notation, with x along a and y in the plane of a and b. e is for a held strain, and d for a free crystal.", "The remaining notes are on the crystal's structure and ground state.", "r²SCAN can choose the wrong magnetic order, or give one to a crystal that really has none."], "caution": "Some of these results are doubtful; see the notes after them.", "values": {"largest_longitudinal_e_C_per_m2": 0.88, "largest_longitudinal_d_pC_per_N": 9.7, "largest_shear_d_pC_per_N": 9.9, "size_of_hydrostatic_d_pC_per_N": 4.6, "largest_longitudinal_g_mV_m_per_N": 70.3, "largest_thickness_coupling_k2_percent": 4.9, "largest_shear_thickness_coupling_k2_percent": 2.4, "largest_clamped_film_e31f_C_per_m2": 0.41, "largest_harvesting_figure_GPa": 1.3, "e_C_per_m2": {"e14": 0.01, "e15": 0.1, "e31": -0.07, "e33": -0.88}, "d_pC_per_N": {"d14": 0.3, "d15": 2.5, "d31": 2.6, "d33": -9.7}, "elastic_constants_GPa": {"C11": 116, "C12": 36.0, "C13": 47.7, "C33": 116, "C44": 40.6}}, "structure": {"cell": {"a": 9.578, "c": 6.148}, "sites": [["Y", "6c", 0.1545, 0.3769, 0], ["Ni", "2a", 0, 0, 0.3337], ["Al", "2b", "1/3", "2/3", 0.4258], ["S", "2b", "1/3", "2/3", 0.7883], ["S", "6c", 0.0907, 0.5694, 0.2717], ["S", "6c", 0.1003, 0.2314, 0.5945]], "relaxed_in": "r²SCAN", "starting_structure": "a calculated one from the Materials Project"}, "ground_state": {"method": "r²SCAN", "program": "dft", "energy_above_hull_meV_per_atom": 4, "magnetic_order": "antiferromagnetic"}, "notes_on_the_results": {"notes": ["Perturbation theory here doesn't take r²SCAN with spin, so the electronic permittivity, on which k² and g rest in part, is HSE06's. The field's k-mesh was a little too coarse. So HSE06's response is corrected by half of the change that PBEsol+U shows from that mesh to a converged one, since HSE06's electronic permittivity changed by about that share in our tests. Uncorrected, the mean electronic permittivity is 6.21. In our tests HSE06's electronic permittivity was 5% below the measured one in MnO, and 7 to 25% below PBEsol+U's in four oxides.", "The longitudinal e is largest in size along c, at −0.88 C/m². Of that, −0.06 comes from the electrons with the atoms held, and −0.82 from the atoms' shifts, to which the vibration at 189 cm⁻¹ (46% Y and 45% S, by kinetic energy) gives −0.66.", "A plate's most nearly longitudinal thickness vibration has a coupling k² of up to 4.9%, with the plate's normal along c. Along it, the static permittivity with the cell held is 14.7, and the stiffness against stretching is 116 GPa. A shear thickness vibration's k² is up to 2.4%, with the normal along any direction 33° from c. Its motion is along (x, y, z) = (0.83, 0.00, −0.56) if the normal lies between x and z, with an e of 0.34 C/m² in size and a stiffness at zero field of 35.1 GPa. The static permittivity along that normal is 14.7.", "In a film that its substrate holds in the plane, the transverse coefficient e₃₁,f, which is the charge on its faces for a stretch in the plane, is up to 0.41 C/m² in size, with the film's normal along any direction 58° from c. With that normal, e₃₁,f is −0.41 C/m² for a stretch along (x, y, z) = (−0.53, −0.02, 0.85) if the normal lies between x and z, against +0.01 for one across that. Of the −0.41, −0.06 comes from the electrons with the atoms held, and −0.35 from the atoms' shifts, to which the vibration at 189 cm⁻¹ (46% Y and 45% S, by kinetic energy) gives −0.23. The harvesting figure e₃₁,f²/ε is up to 1.3 GPa, with the normal along any direction 58° from c, where the film's relative permittivity is 14.7.", "In size, the largest longitudinal d is 9.7 pC/N, along c. The largest voltage coefficient g of a plate with electrodes on its faces, which is d over the free crystal's permittivity, both along its normal, is 70.3 mV m/N, along c. The largest shear coefficient of any cut is 9.9 pC/N in size, with the field along any direction 34° from c, and the shear in a plane that contains the field. The hydrostatic coefficient, which is the polarisation that an equal pressure on all sides gives, is 4.6 pC/N in size. For a field along the polar axis, in whichever sense gives the larger result, the least of the three principal strain coefficients is −2.6 pC/N.", "For comparison, the crystal was relaxed again and calculated wholly in PBEsol, with a U of 6.2 eV on Ni. Its volume there is 3.5% smaller. That gives a largest longitudinal e of 0.97 C/m² and d of 13.9 pC/N. That relaxation, and any run in PBEsol with phonons or Berry phases, count in this record's times, but not in its values.", "The remaining notes are on the crystal's structure and ground state.", "Without a U, the gap in r²SCAN of a compound with moments on an open d shell can be several times too narrow."]}, "run_times": {"this_property": ["r²SCAN finite-difference Γ-point phonons with their ground state (24 atoms, 45 k-points, spin-polarised): 31 min on 16 vCPUs (AMD EPYC).", "r²SCAN single point with Berry-phase polarisation, 30 runs (24 atoms, spin-polarised): from 1.7 min (45 k-points) to 4.1 min (96 k-points) on 16 vCPUs (AMD EPYC), summing to 76 min.", "HSE06 single point (24 atoms, 12 k-points, spin-polarised): 65 s on 16 vCPUs (AMD EPYC).", "HSE06 DFPT permittivity and Born charges with their ground state (24 atoms, 12 k-points, spin-polarised): 31 min on 32 vCPUs (AMD EPYC).", "PBEsol+U single point (24 atoms, 36 k-points, spin-polarised): 40 s on 4 vCPUs (AMD EPYC).", "PBEsol+U single point, 2 runs (24 atoms, 96 k-points, spin-polarised): 23 to 26 s each on 16 vCPUs (AMD EPYC).", "PBEsol+U single point with band energies, 4 runs (24 atoms, 96 k-points, spin-polarised): from 32 s (bands at 41 k-points) to 52 s (bands at 60 k-points) on 16 vCPUs (AMD EPYC), summing to 3.0 min.", "PBEsol+U DFPT permittivity and Born charges with their ground state, 2 runs (24 atoms, spin-polarised): 2.0 min (12 k-points) and 8.2 min (45 k-points, 96-point k-mesh for the field's response in a reduced basis) on 16 vCPUs (AMD EPYC).", "PBEsol+U relaxation (24 atoms, 36 k-points, spin-polarised, 7 steps): 27 s on 16 vCPUs (AMD EPYC).", "PBEsol+U DFPT Γ-point phonons, permittivity and Born charges with their ground state (24 atoms, 45 k-points, 288-point k-mesh for the field's response in a reduced basis, spin-polarised): 34 min on 32 vCPUs (AMD EPYC).", "PBEsol+U single point with Berry-phase polarisation, 5 runs (24 atoms, 96 k-points, spin-polarised): 1.7 to 3.8 min each on 16 vCPUs (AMD EPYC), summing to 14 min.", "Together these used 71 vCPU-hours."]}}